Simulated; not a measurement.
{"formula": "BaPt4Ge12", "space_group": "Im-3", "property": "vacancy", "of": {"defect": "Pt vacancy", "ends_as": "Ge on Pt's site beside a vacancy of Ge", "charge": 0}, "method": {"name": "r²SCAN supercell, relaxed in a fixed cell", "program": "dft", "known_error": "In 25 pure metals the vacancy's energy was 0.3 eV from the measured one on average and up to 1.1 eV off; no alloy or metallic compound was checked, and of magnetic compounds only two oxides, whose O vacancies were 0.3 and 0.9 eV too high."}, "notes": ["It is in a supercell of 68 atoms that repeats every 12.3 Å.", "In the compound the chemical potential of Pt is at most its element's, and wherever it is lower, the vacancy costs less by as much.", "The values leave out spin–orbit coupling."], "structure": {"cell": {"a": 8.717}, "sites": [["Ba", "2a", 0, 0, 0], ["Pt", "8c", 0.25, 0.25, 0.25], ["Ge", "24g", 0, 0.1518, 0.3566]], "relaxed_in": "r²SCAN", "starting_structure": "a calculated one from the Materials Project"}, "values": {"formation_energy_with_its_atom_put_in_its_element_eV": 2.3, "the_same_with_no_atom_moved_eV": 3.51, "element_as": "fcc Pt (space group Fm-3m)", "change_of_net_moment_muB": 0.0}, "ground_state": {"method": "r²SCAN", "program": "dft", "energy_above_hull_meV_per_atom": 11, "magnetic_order": "none"}, "notes_on_the_results": {"notes": ["Relaxing moves the nearest atoms: 6 Ge by between 2.35 Å inwards and 0.16 Å outwards. One Ge atom moves into the empty site and leaves its own, so the defect is an antisite beside a vacancy of Ge. The distances that shorten by 0.4 Å or more, to under 3.6 Å, are 1 Ge–Ge from 5.04 to 2.51 Å, 2 Ge–Ge from 3.28 to 2.61 Å and 2 Ge–Ge from 3.82 to 2.63 Å.", "A learned potential (PET-OMat) gave DFT its first guess. It also pushed the atoms around this vacancy to look for other minima, and the lowest that it reached in that way led DFT to the form that counts. Such a search can miss a still lower one. Also relaxed: the same site from its first guess, 1.02 eV higher (its largest move is Ge's 0.25 Å). That comparison is only on the relaxation's coarser k-points."]}, "run_times": {"this_property": ["The learned potential PET-OMat, relaxations of a supercell with a vacancy (67 atoms, 1 defect position): 38 s on 16 vCPUs (Intel Xeon).", "r²SCAN relaxation in a fixed cell, 3 runs (16 k-points): from 38 s (67 atoms, 6 steps) to 3.1 min (68 atoms, 5 steps) on 16 vCPUs (Intel Xeon), summing to 5.3 min.", "r²SCAN single point, 7 runs: from 13 s (17 atoms, 500 k-points) to 15 min (67 atoms, 5×5×5 k-mesh) on 16 vCPUs (Intel Xeon), summing to 24 min.", "r²SCAN single point (17 atoms, 4×4×4 k-mesh): 7 s on 4 vCPUs (AMD EPYC).", "Together these used 8.0 vCPU-hours.", "Its runs, timed or not, include those on the perfect crystal, but not any shared ones behind its element's energy."]}}